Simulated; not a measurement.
{"formula": "Ni2RhPt8", "space_group": "C2/m", "property": "magnetocrystalline anisotropy and orbital moments", "method": {"name": "r²SCAN with spin–orbit coupling, in the projected form, by second variation, summed by tetrahedra, without the spins' canting", "program": "dft", "known_error": "On 20 ferromagnetic metals in our tests, given their measured structures and orders, it had the measured easy direction for 16 and the anisotropy constant within a factor of two for 10, but another order can reverse its sign. r²SCAN has no unique form for spins that can tilt. On 60 random magnets with small cells, in the DFT code but with smearing, older PAW data and coarser k-meshes, the spin–orbit part in its multicollinear form, which we trust less, differed from the projected form's by a median of 21%, and had the other sign for 6."}, "notes": ["The anisotropy field is 2K/M, the magnetic hardness is √(K/μ₀M²), and the bound on the energy product is for a coercivity as large as that field.", "With so heavy an element, second variation can be a third off a self-consistent result.", "The anisotropy is for 0 K, and includes the dipolar energy. We haven't tested the orbital moments against measurements.", "An element's sites are numbered as they come in the structure.", "The remaining notes are on the crystal's structure and ground state.", "The magnetic orders were compared without spin–orbit coupling, which is strong on Rh, and can change which is lowest.", "r²SCAN can give a metal moments that are too large, or that the real one lacks, and can choose the wrong order."], "values": {"anisotropy_constant_MJ_per_m3": 1.66, "anisotropy_energy_meV_per_magnetic_atom": 0.55, "easy_axis": "[−0.18 0 1]", "hard_axis": "[0.73 0 1]", "direction_is_clear_of_the_k_point_error": true, "anisotropy_field_T": 11, "magnetic_hardness_parameter": 3.71, "bound_on_the_energy_product_kJ_per_m3": 30, "spin_magnetisation_T": 0.39, "orbital_moments_μB": {"spins along [−0.18 0 1]": {"Ni": 0.005, "Rh": 0.003, "Pt1": 0.083, "Pt2": 0.058, "Pt3": 0.092, "Pt4": 0.055}, "spins along b": {"Ni": 0.009, "Rh": 0.01, "Pt1": 0.082, "Pt2": 0.066, "Pt3": 0.092, "Pt4": 0.059}}}, "structure": {"cell": {"a": 13.901, "b": 3.873, "c": 6.154, "beta": 105.91}, "sites": [["Ni", "4i", 0.2739, 0, 0.3647], ["Rh", "2a", 0, 0, 0], ["Pt", "4i", 0.0987, 0, 0.4561], ["Pt", "4i", 0.1823, 0, 0.9161], ["Pt", "4i", 0.3591, 0, 0.8056], ["Pt", "4i", 0.4513, 0, 0.2734]], "relaxed_in": "r²SCAN", "starting_structure": "a calculated one from the Alexandria database"}, "ground_state": {"method": "r²SCAN", "program": "dft", "energy_above_hull_meV_per_atom": 18, "magnetic_order": "ferromagnetic"}, "notes_on_the_results": {"notes": ["Spin–orbit coupling is added to the collinear state by second variation. In r²SCAN the spin moments within atomic spheres are Ni 1.14, Rh 0.80, Pt1 0.34, Pt2 0.27, Pt3 0.36, Pt4 0.27 μB. The magnetic atoms are taken to be those of Ni and Rh.", "The easiest direction is [−0.18 0 1]. Spins along b cost 0.55 meV per magnetic atom more, and along [0.73 0 1], the hardest, 0.64. The barrier between the first two is K = 1.66 MJ/m³, to within about 0.19 from the k-points and how they are summed.", "In meV per magnetic atom, the energy along b less that along [−0.18 0 1] is made of +0.68 from spin–orbit coupling in second variation with smearing, −0.13 from removing the smearing and +0.00 from the dipolar fields between the atoms (without a sample's shape). Half the change in each element's spin–orbit energy is Ni −0.10, Rh −0.27, Pt +0.98. That splits what two elements cause together equally between them, and would add up to the first part if second order were exact.", "Orbital moments are means over a site's atoms, projected on orthogonalised (Löwdin) atomic orbitals, in second variation, and positive where parallel to the atom's spin.", "The dipolar part is summed over the spin density of the run without spin–orbit coupling. It leaves out each atom's field on itself, taking an atom to be all the points that lie nearest to it.", "In its projected form, r²SCAN sees the spin density only along the direction that is being tested, so a tilt of the spins away from that direction has no exchange field. Symmetry lets the spins cant when they lie along some of these directions. The projected form leaves out the energy of that canting, which can exceed the whole anisotropy, and reverse its sign.", "The finest k-mesh has 7,290 points. The directions' energies are summed on it by tetrahedra, which have no smearing but converge more slowly with the k-mesh. The density, the spin and orbital moments and the elements' shares have a Gaussian smearing of 0.1 eV. The PAW data and the cutoff, of 627 eV, are the defaults of the DFT code."]}, "run_times": {"this_property": ["r²SCAN single point (11 atoms, 270 k-points, spin-polarised): 87 s on 8 vCPUs (Intel Xeon).", "NumPy and SciPy, dipolar sum over the spin density: 8 s on 8 vCPUs (Intel Xeon).", "r²SCAN single point with force-theorem magnetic anisotropy, continued from the converged state, 2 runs (11 atoms, 270 k-points, spin-polarised): 13 min (2,160-point k-mesh for the non-self-consistent bands) and 29 min (7,290-point k-mesh for the non-self-consistent bands) on 8 vCPUs (Intel Xeon).", "Together these used 5.8 vCPU-hours."]}}